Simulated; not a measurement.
{"formula": "KPbAcCl6", "space_group": "P4_2nm", "property": "relaxed structure and formation energy", "method": {"name": "r²SCAN+rVV10", "program": "dft", "known_error": "On compounds with a large volume per atom in our tests, it missed measured formation enthalpies by 0.06 eV per atom and volumes by 1.7% on average."}, "notes": ["A learned potential took the relaxation's first steps, and DFT finished it. No distortion of lower symmetry was looked for, except any that an order of spins or orbitals brings, so the crystal may be unstable against one.", "The values with spin–orbit coupling rest on a further run, with no atom moved. All the others leave it out. In our tests on four compounds of Pb, formation energies lay 0.12 eV per atom below measured enthalpies on average without the coupling, and 0.03 below with it.", "The hull is built from a list of measured and predicted phases of these elements, in the same method. Most of those were relaxed by a learned potential and then loosely by DFT, which in a few left the potential's cell as it was.", "Without spin–orbit coupling, which lowers free atoms of Tl, Pb, Bi and Po, the cohesive energy is too high.", "A label such as Cl1 counts that element's sites, in the structure's order.", "The formation energy is relative to bcc K, fcc Pb, fcc Ac and Cl₂ molecules.", "Our list of phases has no other structure of this formula, so none was compared.", "Actinium has no stable isotope, so this crystal is radioactive.", "Without spin–orbit coupling, the gap in r²SCAN+rVV10 of a halide of Tl or Pb is typically about 10% too narrow.", "With spin–orbit coupling a gap in r²SCAN+rVV10 is usually too narrow, so it needn't be nearer the real one than the gap without."], "structure": {"cell": {"a": 6.812, "c": 13.615}, "sites": [["K", "2a", 0, 0, 0], ["Pb", "2a", 0, 0, 0.3337], ["Ac", "2a", 0, 0, 0.6661], ["Cl", "4c", 0.187, 0.187, 0.5001], ["Cl", "4c", 0.2014, 0.2014, 0.8231], ["Cl", "4c", 0.2009, 0.2009, 0.1755]], "relaxed_in": "r²SCAN+rVV10", "before_relaxation": {"source": "a calculated one from the Alexandria database", "space_group": "P4_2nm", "cell": {"a": 6.95, "c": 13.722}, "sites": [["K", "2a", 0, 0, 0], ["Pb", "2a", 0, 0, 0.3323], ["Ac", "2a", 0, 0, 0.666], ["Cl", "4c", 0.1833, 0.1833, 0.5002], ["Cl", "4c", 0.2022, 0.2022, 0.8194], ["Cl", "4c", 0.2053, 0.2053, 0.1768]]}}, "values": {"formation_energy_eV_per_atom": -2.209, "energy_above_hull_meV_per_atom": 128, "cohesive_energy_eV_per_atom": 3.96, "band_gap_eV": 4.98, "gap_is_direct": true, "least_direct_gap_eV": 4.98, "density_g_per_cm3": 3.61, "volume_Å3_per_atom": 35.1, "magnetic_order": "none", "formation_energy_with_spin_orbit_eV_per_atom": -2.171, "band_gap_with_spin_orbit_eV": 4.04, "least_direct_gap_with_spin_orbit_eV": 4.09, "dimensions_of_bonding": 3, "is_polar": true, "nearest_neighbours_Å": {"Ac–Cl": 2.88, "Pb–Cl": 2.88, "K–Cl": 3.01}, "neighbours": {"K": "6 Cl (2 at 3.01, 2 at 3.08 and 2 at 3.09 Å) [KCl₆ octahedron, angles 78 to 102°]", "Pb": "6 Cl (2 at 2.88, 2 at 2.89 and 2 at 2.90 Å) [PbCl₆ octahedron, angles 77 to 100°]", "Ac": "6 Cl (2 at 2.88 and 4 at 2.89 Å) [AcCl₆ octahedron, angles 77 to 99°]", "Cl1": "1 Ac at 2.89 Å, 1 Pb at 2.90 Å and 1 K at 3.01 Å", "Cl2": "1 Pb at 2.88 Å, 1 Ac at 2.89 Å and 1 K at 3.09 Å", "Cl3": "1 Ac at 2.88 Å, 1 Pb at 2.89 Å and 1 K at 3.08 Å"}, "lowest_mixture_of_other_formulas": [{"formula": "KAcCl4", "space_group": "Pnma", "share_of_atoms": 0.667, "formation_energy_eV_per_atom": -2.773, "structure_is_by_analogy": true}, {"formula": "PbCl2", "space_group": "Pnma", "share_of_atoms": 0.333, "formation_energy_eV_per_atom": -1.464, "structure_is_from": "the Materials Project"}], "energy_above_that_mixture_meV_per_atom": 128}, "notes_on_the_results": {"notes": ["Through its 6 Cl, Pb shares an edge with 1 Ac, and corners with 4 Ac. Through its 6 Cl, Ac shares an edge with 1 Pb, and corners with 4 Pb. That count leaves out K.", "No moments survive from a start with parallel spins.", "The band gap is direct, at R. The conduction bands are as low at a point near k = (0.47, 0, 0), to within 0.01 eV. Here k is in the reciprocal axes of the conventional cell."]}, "run_times": {"relaxation_and_ground_state": ["The learned potential PET-MAD, first guess at the structure, which DFT may not use (18 atoms): 23 s on 4 vCPUs (Intel Xeon).", "r²SCAN+rVV10 single point, 2 runs (18 atoms): 49 s (8 k-points) and 2.4 min (16 k-points, spin-polarised) on 4 vCPUs (Intel Xeon).", "r²SCAN+rVV10 relaxation, 2 runs (18 atoms): 51 s (64 k-points, 2 steps) and 2.0 min (16 k-points, 8 steps) on 16 vCPUs (Intel Xeon).", "r²SCAN+rVV10 single point with band energies, 2 runs (18 atoms, 16 k-points): 44 s (bands at 30 k-points) and 53 s (bands at 19 k-points) on 16 vCPUs (Intel Xeon).", "r²SCAN+rVV10+SOC single point with band energies, 2 runs (18 atoms, 8 k-points): 3.2 min (bands at 9 k-points) and 29 min (with a search for the band edges over many further k-points) on 16 vCPUs (Intel Xeon).", "Together these used 10 vCPU-hours."]}}